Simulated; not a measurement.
{"formula": "Pb2Ti3O8", "space_group": "C2/m", "property": "barrier to an ion's migration", "of": {"ion": "Pb", "charge": 2, "mechanism": "vacancy", "path": "the easiest"}, "method": {"name": "r²SCAN+rVV10 in a supercell, on paths from nudged elastic bands in the learned potential PET-MAD", "program": "The DFT code, with UPET 0.3.1 and ASE 3.30 for the paths", "known_error": "For doubly charged ions in crystals without moments we have compared only four barriers with measurements, which plain r²SCAN missed by 0.1 to 0.3 eV, three of them too low."}, "notes": ["The barrier is the least energy, above the lowest form of one isolated vacancy, at which the hops that were found join into an endless path. The energy to make the vacancy, its binding to other defects, and zero-point motion are left out.", "The supercell has 78 atoms and repeats every 10.3 Å, with the crystal's lattice held. The vacancy is made by removing Pb²⁺, against a uniform background charge, so no polaron goes with it.", "The potential's own figures and the size corrections come from structures that the learned potential PET-MAD relaxed and DFT didn't. The potential was trained on r²SCAN, and has no notion of charge.", "Each energy has its own size correction, for the strain between the defect and its periodic copies, which the potential finds in a cell of 312 atoms. By a sum over point charges, the charge's interaction with its copies makes the barrier too high by about 1.0 eV divided by the static permittivity, which wasn't calculated.", "The search follows a limited number of forms and hops, and can miss a lower path.", "Fixed settings of the search for hops, unless a run says otherwise: BFGS relaxes the defect's forms to 0.015 eV/Å or for 150 steps, whichever comes first. Each hop is first relaxed halfway along, in up to 5 of the roomiest ways past the atoms in between. Only hops that may bear on a barrier, and a few more, get a band, by one of those ways. Another way gets one only if its middle lies below that band's top, so a lower way can be missed. A band starts with 5 to 9 images between its ends, and has springs of 1 eV/Å² and the improved tangent. FIRE moves it to 0.3 eV/Å or for 25 steps, and then, with its top image climbing and looser limits for the others, to 0.04 eV/Å or for 80 steps. A band that passes a resting place is split there. A top image that hasn't settled is then moved on its own, by BFGS. A hop is given up if its ends relax to other places, if over 0.12 eV/Å is left on its top image, or if an atom jumps over 2.2 Å between images. In a larger cell BFGS relaxes each form and saddle to 0.01 eV/Å or for 110 steps, with a saddle kept from moving along its unstable mode, or along its band if none is found. It counts as lost there if its fastest atom's distance to one of its 4 nearest neighbours changes by over 0.3 Å. Any band still running 120 minutes into the search is stopped, and so is any relaxation at 180 minutes.", "Fixed settings of the denser bands in PET-MAD: up to 12 hops that still have no saddle, and may decide the easiest path or the barrier that was asked for, get such bands from two starts, and keep the lower. Those have 7 to 35 images between their ends, whatever number the run has set, and springs of 5 eV/Å². FIRE moves them whole for up to 250 steps, and only then do their top images climb, by BFGS. They are given up 220 minutes into the search, and in this potential the search's other two limits on time are 180 minutes longer than usual.", "Fixed settings of DFT's correction of a hop: it takes up to 10 quasi-Newton steps, which start from the potential's force constants and move no atom over 0.2 Å. They end once the next is predicted to change the energy by under 0.02 eV, or 0.06 after the last that is allowed, and that change is added. A saddle whose first forces reach 0.15 eV/Å (rms) is also tested by a step off it, if any step is left.", "The values leave out spin–orbit coupling.", "The remaining notes are on the crystal's structure and ground state.", "The gap in r²SCAN+rVV10 is typically 20 to 30% too narrow, by our tests."], "values": {"barrier_eV": 1.03, "path_crosses_the_crystal": "along b", "hops_calculated_in_DFT": [{"between": "two Pb sites", "length_Å": 4.43, "saddle_above_the_lowest_form_eV": 1.03}], "neighbours_of_the_moving_ion": {"at_the_limiting_saddle": "4 O at 2.40 to 2.46 Å, 2 more O at 3.04 Å and 4 Ti at 3.29 to 3.67 Å", "nearest_other_atom_there": "O at 3.31 Å", "nearest_O_there_had_they_not_moved": "2.35 to 2.40 Å", "nearest_O_when_it_is_on_its_lattice_site": "3 at 2.30 to 2.35 Å"}, "size_correction_in_the_barrier_eV": 0.03, "by_the_learned_potential_alone": {"barrier_eV": 0.97, "energies_along_the_limiting_hop_without_size_correction_eV": [0.0, 0.36, 0.59, 0.66, 0.94, 0.7, 0.62, 0.36, 0.02], "limiting_hop_bows_by_Å": 0.3}}, "structure": {"cell": {"a": 12.214, "b": 5.999, "c": 5.133, "beta": 109.71}, "sites": [["Pb", "4i", 0.2933, 0, 0.8368], ["Ti", "2a", 0, 0, 0], ["Ti", "4h", 0, 0.2591, 0.5], ["O", "4i", 0.0874, 0, 0.3974], ["O", "4i", 0.4022, 0, 0.5365], ["O", "8j", 0.0905, 0.2273, 0.8908]], "relaxed_in": "r²SCAN+rVV10", "starting_structure": "a calculated one, made by putting other elements into a structure from the Materials Project or the Crystallography Open Database and relaxing it with the learned potential PET-OMat"}, "ground_state": {"method": "r²SCAN+rVV10", "program": "dft", "energy_above_hull_meV_per_atom": 39, "magnetic_order": "none"}, "notes_on_the_results": {"notes": ["On the potential's vacancy and saddle, r²SCAN+rVV10 found forces of 0.11 eV/Å (rms). Relaxing them in r²SCAN+rVV10 moved atoms by up to 0.07 Å. That took 1 step for the vacancy and 1 step for the saddle.", "Of 5 candidate hops, the potential has a finished band for 3. With no correction for the cell's size, it has the limiting hop's top at 0.94 eV. The lowest hops that this calculation left to the potential are one of 4.75 Å in the ac plane, with its top at 1.15 eV; one of 3.76 Å, at 1.18 eV. Those with no finished band include one of 5.13 Å along c, whose roughly relaxed middle lies at 2.23 eV.", "By the potential alone, on structures that it relaxed and with its size corrections, joining hops into one network in the bc plane takes 0.23 eV more than its own easiest path.", "No barrier is given for all three directions, since DFT didn't settle the saddle in 10 steps from the learned potential's structure.", "In the supercell the potential has 0.94 eV for the saddle that limits its own easiest path, and on the same structures, with no atom moved, a second potential, PET-OMat, has 0.84 eV."]}, "run_times": {"this_property": ["The learned potential PET-MAD, relaxations and nudged elastic bands for a vacancy's hops, then single points of the smaller cell in PET-OMat (77 atoms, at least 3 paths, minima and saddles relaxed again with 311 atoms): 9.1 min on 16 vCPUs (AMD EPYC).", "The learned potential PET-MAD, finite-difference Hessian to precondition DFT's steps, 2 runs (77 atoms): 62 to 63 s each on 4 vCPUs (AMD EPYC).", "r²SCAN+rVV10 single point, 4 runs (77 atoms, 1 k-point, charged cell): 31 to 37 s each on 4 vCPUs (AMD EPYC), summing to 2.2 min.", "Together these used 2.7 vCPU-hours."]}}